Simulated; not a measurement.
{"formula": "NaTlTiCl6", "space_group": "P312", "property": "effective masses", "method": {"name": "r²SCAN+rVV10 without spin–orbit coupling or phonons, as the bare bands' conductivity masses, averaged over each edge's carriers at 300 K", "program": "The DFT code and BoltzTraP2 26.3.1"}, "notes": ["A carrier's mass is the harmonic mean over directions.", "The distance to the next band is the least at one k-point, among the states within 0.1 eV of the edge.", "Spin–orbit coupling on its heavy atoms can change the masses markedly.", "The remaining notes are on the crystal's structure and ground state.", "The gap of a halide in r²SCAN+rVV10 is typically 25 to 35% too narrow, by our tests."], "caution": "Some of these results are doubtful; see the notes after them.", "values": {"electron_mass_mₑ": 4.0, "electron_masses_by_direction_mₑ": {"in the ab plane": 5.6, "along c": 2.6}, "electron_density_of_states_mass_mₑ": 6.8, "effective_density_of_conduction_states_at_300_K_per_cm3": 4.5e+20, "conduction_bottom_at": "L", "distance_to_the_next_conduction_band_eV": 0.02, "hole_mass_mₑ": 0.76, "hole_masses_by_direction_mₑ": {"in the ab plane": 0.75, "along c": 0.8}, "hole_density_of_states_mass_mₑ": 0.73, "effective_density_of_valence_states_at_300_K_per_cm3": 1.6e+19, "valence_top_at": "A", "distance_to_the_next_valence_band_eV": 0.91}, "structure": {"cell": {"a": 6.79, "c": 6.325}, "sites": [["Na", "1a", 0, 0, 0], ["Tl", "1d", "1/3", "2/3", 0.5], ["Ti", "1e", "2/3", "1/3", 0], ["Cl", "6l", 0.3761, 0.0624, 0.7827]], "relaxed_in": "r²SCAN+rVV10", "starting_structure": "a calculated one from the Alexandria database"}, "ground_state": {"method": "r²SCAN+rVV10", "program": "dft", "energy_above_hull_meV_per_atom": 56, "magnetic_order": "none"}, "notes_on_the_results": {"on_the_method": {"known_error": "We have no test on bands as narrow as its electrons', whose masses depend strongly on the functional, and whose real carriers often hop as small polarons, while in our tests the holes' masses of nine semiconductors were 13% off HSE06's."}}, "run_times": {"this_property": ["r²SCAN+rVV10 single point with band energies, 2 runs (9 atoms, 4×4×4 k-mesh): 7 s (bands at 26 k-points) and 9 s (bands at 37 k-points) on 4 vCPUs (AMD EPYC).", "r²SCAN+rVV10 single point with band energies, 3 runs (9 atoms, 4×4×4 k-mesh): from 8 s (bands at 198 k-points) to 18 s (bands at 320 k-points) on 16 vCPUs, summing to 34 s.", "BoltzTraP2, band interpolation and Boltzmann transport (9 atoms, 4 bands, 221 irreducible k-points): 4 s on 4 vCPUs (Intel Xeon).", "Together these used 10 vCPU-minutes."]}}